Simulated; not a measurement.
{"formula": "Ca2GaGe", "space_group": "Amm2", "property": "optical response and colour of a metal", "method": {"name": "r²SCAN", "program": "dft", "known_error": "In our tests on 21 metals, its reflectance near 633 nm missed the measured one by 4 percentage points in the median, but by 19 to 28 in copper, TiN and AuAl₂, and in an earlier test by 38 in VN."}, "notes": ["The spectrum is that of independent particles, without local fields or spin–orbit coupling. The free electrons' damping isn't calculated, but taken as 0.1 eV. The transitions between bands are smeared by 0.1 eV, and their lifetimes, which would smooth peaks and dips, are left out.", "A reflectance is a flat surface's at normal incidence, and the colour is that of its mirror reflection in daylight. They and ε are means over polarisations. The film is free-standing and has that mean ε, and the sunlight is AM1.5G. The sphere is far smaller than the wavelength, and a value for a range is a mean over photon energy. The dip is the lowest clear local minimum from 390 to 750 nm, and its place is only rough.", "The lowest plasmon is taken as the first energy at which ε₁ rises through zero with an ε₂ under 2, or under 5 if that zero is sharp. The strongest peak of energy loss can lie far higher. Over 8 eV ε₁ often grazes zero, so the plasmon can be many eV wide, and another zero could have counted. Its energy hasn't been tested against measurement."], "structure": {"cell": {"a": 4.132, "b": 4.445, "c": 11.043}, "sites": [["Ca", "2a", 0, 0, 0], ["Ca", "2b", 0.5, 0, 0.2793], ["Ga", "2a", 0, 0, 0.7082], ["Ge", "2b", 0.5, 0, 0.5674]], "relaxed_in": "r²SCAN", "starting_structure": "a calculated one, made by putting other elements into a structure from the Materials Project or the Crystallography Open Database and relaxing it with the learned potential PET-OMat"}, "values": {"unscreened_plasma_energy_of_free_electrons_eV": 2.61, "least_unscreened_plasma_energy_over_polarisations_eV": 1.29, "polarisation_of_plasmon_and_onset": "along b", "lowest_plasmon_eV": 12.56, "interband_onset_eV": 0.39, "reflectance_percent": {"450 nm": 43, "550 nm": 45, "633 nm": 49, "650 nm": 48}, "permittivity_at_633_nm": {"ε1": 9.3, "ε2": 21}, "dip_in_reflectance": {"wavelength_nm": 480, "reflectance_percent": 42}, "interband_ε2": {"0.5 eV": 1.9, "0.75 eV": 4.4, "1 eV": 8.5, "1.25 eV": 7.3, "1.5 eV": 12, "2 eV": 21, "3 eV": 13, "5 eV": 6.2}, "colour_CIELAB": {"L*": 73, "a*": 4, "b*": 3, "C*": 5}, "sunlight_absorbed_by_an_opaque_piece_percent": 55, "daylight_through_a_10_nm_film_percent": 27, "width_of_hyperbolic_range_eV": 0.48, "absorption_of_a_small_sphere_in_water_um2_per_um3": {"400 to 700 nm": 14, "700 to 1350 nm": 5.5}, "mean_interband_ε2_from_800_to_2500_nm": 7.0}, "ground_state": {"method": "r²SCAN", "program": "dft", "energy_above_hull_meV_per_atom": 0, "magnetic_order": "none"}, "notes_on_the_results": {"notes": ["The free electrons' plasma energy is 2.61 eV (1.7 along a, 4.0 along b and 1.3 along c). The plasmon is given for light polarised along b, where the crystal conducts best. That polarisation's ε₁ first rises through zero at 1.33 eV, but with an ε₂ of 5.3 that is too damped to count as a plasmon. The lowest zero that is sharp, or has little loss, is the plasmon at 12.56 eV.", "Up to 8 eV, the mean ε₂ of the transitions between bands has a local peak of 21 at 2.0 eV. For light polarised along b, the ε₂ of the transitions between bands first reaches 1 at 0.39 eV. A clear window, in which it stays under 1 just above the plasmon, is looked for only where the plasmon lies under 5 eV.", "At 633 nm, by axis, ε is 9.0 + 32i along a, 3.2 + 12i along b and 16 + 18i along c. Depending on the polarisation, it reflects 58% along a, 41% along b and 47% along c, a contrast of 17 points.", "Between 0.5 and 5 eV, a small sphere of it in water absorbs with its most prominent peak at 1.31 eV, where its cross-section for each volume is 7.4 μm² per μm³ and ε is −0.35 + 5.6i for the polarisation that absorbs most. By 5 eV that cross-section has risen further, to 72. The sphere's plasmon needs ε₁ near −3.5 and a small ε₂.", "From 0.36 eV to 0.84 eV the crystal is hyperbolic: ε₁ is negative for one polarisation and positive for another, and in both larger in size than ε₂. The loss matters least at 0.47 eV, where ε is 12 + 3.1i along a, −55 + 16i along b and 9.9 + 5.1i along c. Its lower end is set by the positive ε₁, and just beyond it ε is 5.9 + 6.4i along c. Its upper end is set by the negative ε₁, and just beyond it ε is −7.2 + 7.6i along b."]}, "run_times": {"this_property": ["r²SCAN single point with independent-particle optics (4 atoms, 576 k-points, 39 empty bands, k·p interpolation between the k-points): 8.5 min on 4 vCPUs (AMD EPYC)."]}}